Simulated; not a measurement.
{"formula": "Co3ZnAl2", "space_group": "P4/mmm", "property": "magnetic moments under pressure", "method": {"name": "r²SCAN, from cells of slightly less and more volume with the shape and atoms relaxed, at 0 K", "program": "dft", "known_error": "In our tests of r²SCAN on three strongly magnetic metals, the net moment's fall with pressure was within 12% of the measured one in two of them, but three times too small in YFe₂, and in 29 crystals whose d ln m/d ln V was 1 or more, another meta-GGA found no magnetic order in half, and typically differed by a factor of two in the rest."}, "notes": ["The remaining notes are on the crystal's structure and ground state.", "r²SCAN puts the magnetic metals Cr, Fe and Co too low in energy beside many of their compounds, so one that has been made can seem unstable, most of all where that element is among its competing phases."], "caution": "The crystal's structure or ground state is in some doubt; see the notes after the results.", "values": {"log_moment_slope_with_log_volume": 11.6, "hydrostatic_bulk_modulus_GPa": 145}, "structure": {"cell": {"a": 2.825, "c": 8.576}, "sites": [["Co", "1a", 0, 0, 0], ["Co", "2g", 0, 0, 0.3296], ["Zn", "1d", 0.5, 0.5, 0.5], ["Al", "2h", 0.5, 0.5, 0.1674]], "relaxed_in": "r²SCAN", "starting_structure": "a calculated one from the Alexandria database"}, "ground_state": {"method": "r²SCAN", "program": "dft", "energy_above_hull_meV_per_atom": 55, "magnetic_order": "antiferromagnetic"}, "notes_on_the_results": {"notes": ["With 2% less and more volume (steps of 0.02 in ln V), and the shape and atoms relaxed, in the same magnetic order, the pressure changes by +3.06 and −2.74 GPa, which is a bulk modulus of 145 GPa. Each 1% of volume changes a by 0.26% and c by 0.48%.", "The integral of the spin density's size, which is 0.33 μB per atom, changes by −24.91% when squeezed and by +21.38% when stretched, so d ln m/d ln V is 11.57.", "The remaining notes are on the crystal's structure and ground state.", "DFT often gives a metal weak moments that the real one lacks, so this one's may not be real."]}, "run_times": {"this_property": ["r²SCAN relaxation in a fixed cell, 6 runs (12 atoms, 675 k-points, spin-polarised): from 15 s to 29 s (both of those: 3 steps) on 16 vCPUs (Intel Xeon), summing to 2.0 min."]}}